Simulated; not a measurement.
{"material": "amorphous SiO₂/largely crystalline HfO₂ with an oxide layer of 50% Be and 50% Ge", "family": "dipole layers between amorphous silica and largely crystalline hafnia", "design": {"dopant": "Be", "codopant": "Ge", "share": 50}, "added_cations_1e14_per_cm2": {"Be": 3.63, "Ge": 3.63}, "method": "Learned potentials made this structure. NEP89 quenched the two films, and PET-MAD relaxed them, and then, with every mass set to 25 u, melted the middle of the stack at 5000 K, held it at 3200 K for 4.5 ps, cooled it to 1400 K in 9 ps and then to 100 K, and relaxed it. r²SCAN at 500 eV (PAW, Γ point, dipole correction) then relaxed it for up to 12 steps, towards 0.12 eV/Å. Atoms tagged 0 stayed where the potentials put them, and those tagged 2 moved as one body. The undoped stacks' and crystalline oxides' values were calculated beforehand in the DFT code, with the same PAW files. A threshold shift is the vacuum step of a blank, which is the same stack with a layer of HfO₂, less this stack's.", "check_against_measurements": "This method missed its check: for six elements, differences between mean shifts were 0.32 V off, where 0.25 was allowed and predicting no change gives 0.44. That supports a large change's direction, and not its size. The other quantities are unchecked. No measured shift was compared for Be. No measured shift was compared for Ge.", "limits": "There is no silicon channel, gate metal or fixed charge, and the layer was put at the interface by hand. The potentials have no explicit long-range electrostatics. PET-MAD's energies favour large dipoles more than r²SCAN's do, so it probably exaggerates differences between layers. The slab's free faces can set its gap. The melt's height is fixed by an assumed volume for each oxide, which the added thickness mostly repeats.", "note": "This is one small glass. Its step scatters from glass to glass by 0.6 to 1.2 V, depending on the layer, so only the mean of many is a prediction. A state's shares are as the DFT code divides it among the atoms, and another division would give other shares.", "zero_of_the_shifts": "The blank only adds HfO₂ to HfO₂, which should shift nothing, yet its vacuum step lies 0.26 ± 0.05 V from that of the stack with no layer, for an unknown cause. So the zero of these shifts is unsure by about that much, and those from the blank were mostly more negative than the measured ones.", "threshold_shift_of_all_cells_V": {"mean": 0.158, "standard_error": 0.072, "cells": 126, "mean_from_the_stack_with_no_layer": 0.423}, "r2SCAN": {"vacuum_step_hafnia_less_silica_eV": -2.411, "slab_gap_eV": 3.628, "highest_filled_state_shares": {"O": 0.93, "Si": 0.03, "Hf": 0.02, "Ge": 0.0, "Be": 0.03}, "lowest_empty_state_shares": {"O": 0.4, "Si": 0.0, "Hf": 0.6, "Ge": 0.0, "Be": 0.0}, "threshold_shift_V": 1.241, "largest_force_left_eV_per_angstrom": 0.095, "dopants": {"Be": {"effective_coordination_number": 3.36, "oxygen_bond_angstrom": 1.587, "share_of_its_oxygens_on_Si": 0.2, "share_of_its_oxygens_on_Hf": 0.6}, "Ge": {"effective_coordination_number": 3.96, "oxygen_bond_angstrom": 1.754, "share_of_its_oxygens_on_Si": 0.47, "share_of_its_oxygens_on_Hf": 0.27}}, "Si_O_Si_bridges": 40, "oxygens_on_one_Si": 16, "O_O_bonds": 0}, "structure_from_the_learned_potentials": {"cell_angstrom": [10.5, 10.5, 28.0], "elements": "O O O O O Si Si O O O O O O O Si O O Si O O O Si Si Si Si O O Si O O O Si O Si O O O O O O O Si O O O Si O Si O O Si Si O O Si O Si O O Si Si O O O Si O Si O O Si O Si Hf Hf Hf Hf Hf O O O O Hf O O Hf O Hf Hf Hf O O O O Hf O Hf O O O O O O O O O O O O O O O Hf Hf O Hf O Hf O O O Hf O Hf O O O O Hf O Hf O Hf Hf Hf O O O O O O O O O Hf Ge O O Ge Be Be Ge O Ge Be O Be O O O O O O O O", "tags": "11101111001111100001111010001011000001101101100001000001001011000110000121212121212221212211122211122221221121121221221211112211111121221221221111111111111111111111", "positions_angstrom": [[10.091, 8.252, 17.292], [2.158, 7.426, 10.044], [2.445, 4.793, 9.789], [6.349, 4.383, 5.596], [6.812, 8.991, 9.078], [2.817, 6.12, 10.706], [5.857, 2.359, 15.342], [4.417, 6.468, 10.781], [3.03, 7.819, 5.948], [0.044, 4.913, 8.327], [0.182, 0.193, 9.935], [7.532, 2.796, 11.903], [7.286, 9.942, 11.558], [5.433, 6.515, 15.776], [1.334, 9.865, 14.083], [4.617, 9.996, 6.117], [5.6, 1.878, 5.602], [1.66, 4.864, 8.383], [2.139, 3.711, 7.351], [2.07, 5.916, 12.05], [7.014, 7.502, 11.205], [5.769, 5.163, 16.479], [2.46, 8.763, 9.245], [7.954, 4.515, 5.86], [6.018, 6.348, 10.605], [3.749, 8.804, 8.297], [10.024, 2.492, 7.282], [2.183, 3.877, 5.73], [6.256, 2.941, 9.777], [4.959, 3.397, 7.676], [0.973, 9.858, 12.488], [9.093, 2.797, 11.408], [3.728, 3.622, 5.3], [8.817, 10.15, 5.996], [9.662, 0.844, 5.265], [1.021, 2.878, 5.134], [1.15, 9.013, 8.295], [6.434, 5.023, 11.392], [6.391, 6.37, 9.024], [2.187, 6.271, 7.788], [9.875, 4.032, 12.151], [6.201, 3.445, 11.306], [5.723, 0.973, 8.075], [9.195, 8.7, 9.844], [2.577, 9.917, 10.359], [6.803, 7.678, 8.147], [1.872, 5.429, 5.321], [10.202, 9.527, 8.779], [5.679, 7.827, 6.978], [2.087, 1.563, 11.613], [5.149, 3.364, 6.048], [10.038, 2.383, 5.654], [9.385, 9.998, 7.498], [8.171, 4.303, 7.476], [5.798, 0.552, 6.493], [3.882, 1.846, 9.644], [9.48, 3.697, 8.224], [8.848, 3.365, 5.114], [9.501, 1.443, 12.257], [4.233, 8.568, 6.783], [7.67, 8.811, 10.457], [9.242, 3.072, 9.768], [7.244, 10.468, 6.113], [8.555, 5.945, 5.344], [9.135, 7.288, 6.063], [4.784, 3.003, 11.987], [5.177, 2.287, 8.804], [8.223, 7.359, 7.422], [0.26, 7.228, 6.241], [1.817, 6.752, 6.276], [8.934, 8.699, 5.262], [1.335, 0.172, 11.112], [1.037, 1.365, 22.45], [2.963, 4.996, 18.555], [3.632, 3.116, 21.365], [4.827, 8.378, 18.632], [8.88, 6.615, 21.341], [3.597, 2.802, 19.218], [2.515, 4.864, 21.069], [7.251, 2.305, 14.58], [7.76, 4.866, 21.057], [3.985, 7.622, 14.879], [5.002, 3.12, 22.838], [7.444, 10.11, 22.875], [6.296, 1.364, 22.461], [7.349, 4.978, 17.042], [3.632, 6.617, 21.362], [8.779, 1.093, 14.143], [8.878, 10.115, 21.34], [2.189, 3.113, 22.886], [8.578, 4.983, 14.625], [1.234, 10.049, 18.528], [7.573, 8.308, 16.5], [6.297, 4.865, 22.458], [10.247, 3.115, 22.816], [1.041, 4.863, 22.452], [3.171, 5.858, 14.449], [6.277, 2.83, 19.096], [2.466, 5.44, 16.833], [5.042, 1.372, 20.879], [5.042, 8.366, 20.878], [7.446, 6.615, 22.872], [2.187, 6.616, 22.878], [2.131, 0.716, 14.464], [7.761, 8.365, 21.054], [10.289, 1.369, 20.86], [8.694, 3.682, 19.228], [6.373, 9.818, 18.366], [10.29, 8.369, 20.862], [9.054, 6.606, 19.205], [3.884, 10.186, 19.268], [6.298, 8.363, 22.456], [7.971, 8.201, 18.39], [7.445, 3.116, 22.874], [1.041, 8.366, 22.449], [1.194, 6.302, 18.966], [3.63, 10.118, 21.361], [5.001, 10.118, 22.833], [5.016, 4.9, 17.923], [2.186, 10.116, 22.882], [1.849, 1.552, 18.664], [4.509, 1.748, 14.639], [5.074, 1.363, 18.627], [10.37, 10.124, 14.87], [10.248, 6.616, 22.816], [5.001, 6.617, 22.838], [1.298, 3.545, 18.835], [0.557, 8.195, 18.977], [2.199, 8.61, 14.596], [10.056, 10.288, 16.968], [6.38, 7.048, 18.882], [10.251, 4.803, 18.656], [8.878, 3.116, 21.342], [6.806, 4.658, 19.071], [2.514, 1.368, 21.066], [10.289, 4.864, 20.864], [0.47, 1.619, 17.14], [2.516, 8.369, 21.068], [5.04, 4.87, 20.879], [9.118, 9.749, 19.084], [10.245, 10.121, 22.815], [7.76, 1.365, 21.063], [9.981, 4.229, 16.761], [6.5, 9.861, 16.176], [5.946, 9.801, 12.744], [10.047, 2.608, 14.724], [8.362, 0.43, 16.244], [3.83, 1.633, 11.381], [2.009, 5.726, 13.466], [8.635, 4.717, 16.098], [9.947, 4.255, 13.886], [3.665, 6.813, 19.256], [2.973, 1.794, 15.491], [0.352, 2.933, 16.131], [0.907, 5.097, 14.337], [2.218, 4.881, 15.42], [3.268, 1.319, 17.206], [5.113, 8.444, 13.479], [6.934, 10.28, 14.148], [2.0, 3.227, 15.673], [4.64, 8.849, 16.582], [5.419, 3.876, 15.595], [4.656, 0.252, 12.072], [5.908, 1.402, 16.708]]}, "structure_after_r2SCAN": {"cell_angstrom": [10.5, 10.5, 28.0], "elements": "O O O O O Si Si O O O O O O O Si O O Si O O O Si Si Si Si O O Si O O O Si O Si O O O O O O O Si O O O Si O Si O O Si Si O O Si O Si O O Si Si O O O Si O Si O O Si O Si Hf Hf Hf Hf Hf O O O O Hf O O Hf O Hf Hf Hf O O O O Hf O Hf O O O O O O O O O O O O O O O Hf Hf O Hf O Hf O O O Hf O Hf O O O O Hf O Hf O Hf Hf Hf O O O O O O O O O Hf Ge O O Ge Be Be Ge O Ge Be O Be O O O O O O O O", "tags": "11101111001111100001111010001011000001101101100001000001001011000110000121212121212221212211122211122221221121121221221211112211111121221221221111111111111111111111", "positions_angstrom": [[10.196, 8.944, 17.19], [2.256, 7.427, 10.086], [2.528, 4.775, 9.73], [6.349, 4.383, 5.596], [6.828, 8.992, 9.079], [2.903, 6.071, 10.674], [5.891, 2.924, 15.268], [4.498, 6.406, 10.82], [3.03, 7.819, 5.948], [0.044, 4.913, 8.327], [0.16, 0.226, 9.917], [7.562, 2.747, 11.901], [7.386, 10.017, 11.508], [5.451, 7.065, 15.714], [1.369, 10.398, 14.094], [4.617, 9.996, 6.117], [5.6, 1.878, 5.602], [1.66, 4.864, 8.383], [2.139, 3.711, 7.351], [2.144, 5.723, 11.985], [7.041, 7.54, 11.217], [5.86, 5.74, 16.421], [2.463, 8.771, 9.255], [7.954, 4.515, 5.86], [6.096, 6.349, 10.614], [3.749, 8.804, 8.297], [10.024, 2.492, 7.282], [2.183, 3.877, 5.73], [6.293, 2.892, 9.773], [4.959, 3.397, 7.676], [1.022, 10.103, 12.529], [9.13, 3.011, 11.403], [3.728, 3.622, 5.3], [8.817, 10.15, 5.996], [9.662, 0.844, 5.265], [1.021, 2.878, 5.134], [1.15, 9.013, 8.295], [6.612, 5.021, 11.337], [6.415, 6.376, 9.028], [2.187, 6.271, 7.788], [9.686, 4.403, 12.081], [6.254, 3.465, 11.272], [5.723, 0.973, 8.075], [9.223, 8.686, 9.846], [2.55, 9.942, 10.362], [6.803, 7.678, 8.147], [1.872, 5.429, 5.321], [10.202, 9.527, 8.779], [5.679, 7.827, 6.978], [2.074, 1.702, 11.49], [5.149, 3.364, 6.048], [10.038, 2.383, 5.654], [9.385, 9.998, 7.498], [8.171, 4.303, 7.476], [5.798, 0.552, 6.493], [3.846, 1.932, 9.573], [9.48, 3.697, 8.224], [8.848, 3.365, 5.114], [9.726, 1.768, 12.277], [4.233, 8.568, 6.783], [7.701, 8.827, 10.447], [9.248, 3.15, 9.772], [7.244, 10.468, 6.113], [8.555, 5.945, 5.344], [9.135, 7.288, 6.063], [4.772, 3.189, 11.895], [5.19, 2.292, 8.787], [8.223, 7.359, 7.422], [0.26, 7.228, 6.241], [1.817, 6.752, 6.276], [8.934, 8.699, 5.262], [1.334, 0.282, 11.066], [1.245, 2.058, 22.352], [3.105, 5.648, 18.467], [3.84, 3.808, 21.267], [4.996, 9.025, 18.566], [9.088, 7.308, 21.243], [3.752, 3.483, 19.113], [2.723, 5.557, 20.971], [7.284, 2.87, 14.532], [7.968, 5.559, 20.959], [3.981, 8.152, 14.883], [5.21, 3.812, 22.74], [7.652, 10.802, 22.777], [6.504, 2.056, 22.363], [7.445, 5.606, 16.96], [3.84, 7.31, 21.264], [8.808, 1.629, 14.1], [9.086, 10.808, 21.242], [2.397, 3.806, 22.788], [8.555, 5.561, 14.536], [1.368, 10.718, 18.456], [7.642, 8.842, 16.375], [6.505, 5.558, 22.36], [10.455, 3.808, 22.718], [1.249, 5.555, 22.354], [3.112, 6.463, 14.326], [6.441, 3.493, 18.998], [2.594, 6.014, 16.726], [5.25, 2.064, 20.781], [5.25, 9.058, 20.78], [7.654, 7.308, 22.774], [2.395, 7.308, 22.78], [2.186, 1.284, 14.326], [7.969, 9.057, 20.956], [10.497, 2.061, 20.762], [8.874, 4.374, 19.139], [6.566, 10.376, 18.246], [10.498, 9.062, 20.764], [9.277, 7.313, 19.117], [4.08, 10.874, 19.174], [6.506, 9.055, 22.358], [8.115, 8.85, 18.256], [7.653, 3.809, 22.776], [1.249, 9.059, 22.351], [1.378, 6.977, 18.829], [3.838, 10.811, 21.263], [5.209, 10.811, 22.735], [5.144, 5.543, 17.889], [2.394, 10.809, 22.784], [1.959, 2.218, 18.57], [4.549, 2.34, 14.541], [5.2, 2.066, 18.523], [10.43, 10.748, 14.866], [10.456, 7.309, 22.718], [5.209, 7.31, 22.74], [1.435, 4.218, 18.757], [0.696, 8.849, 18.852], [2.232, 9.214, 14.763], [10.119, 10.991, 16.95], [6.57, 7.66, 18.824], [10.414, 5.486, 18.53], [9.086, 3.809, 21.244], [6.954, 5.334, 19.003], [2.722, 2.06, 20.968], [10.497, 5.556, 20.766], [0.538, 2.306, 17.096], [2.724, 9.062, 20.97], [5.248, 5.563, 20.781], [9.257, 10.428, 18.98], [10.453, 10.814, 22.717], [7.968, 2.057, 20.965], [10.077, 4.903, 16.656], [6.565, 10.389, 16.055], [6.063, 10.149, 12.673], [10.03, 3.191, 14.679], [8.398, 0.993, 16.184], [3.806, 1.823, 11.302], [1.991, 6.142, 13.34], [8.708, 5.359, 16.009], [9.892, 4.796, 13.779], [3.835, 7.474, 19.166], [2.996, 2.404, 15.349], [0.394, 3.568, 16.017], [0.826, 5.7, 14.234], [2.211, 5.485, 15.324], [3.314, 2.015, 17.086], [5.195, 8.91, 13.546], [7.016, 10.807, 14.028], [2.011, 3.836, 15.494], [4.727, 9.427, 16.553], [5.46, 4.427, 15.604], [4.759, 0.485, 11.91], [5.953, 1.945, 16.614]]}, "run_times": ["melt and quench of 2 cells with the learned potential PET-MAD, 64 runs (164 atoms): 3,076 to 6,267 s each on 4 vCPUs (AMD EPYC).", "r²SCAN relaxation, 128 runs (164 atoms): 103 to 547 s each on 16 vCPUs (AMD EPYC, Intel Xeon).", "HSE06 single point, 4 runs (164 atoms): 415 to 1,285 s each on 16 vCPUs (AMD EPYC, Intel Xeon)."]}